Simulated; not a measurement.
{"formula": "FePtCl6", "space_group": "C2/c", "property": "effective masses", "method": {"name": "r²SCAN+U+rVV10 without spin–orbit coupling or phonons, as the bare bands' conductivity masses, averaged over each edge's carriers at 300 K", "program": "The DFT code and BoltzTraP2 26.3.1"}, "notes": ["The layers lie in the ab plane.", "A carrier's mass is the harmonic mean over directions.", "The distance to the next band is the least at one k-point, among the states within 0.1 eV of the edge.", "Spin–orbit coupling on its heavy atoms can change the masses markedly.", "The moments are held in their order, which a real crystal may have lost at 300 K. Another order, even of nearly the same energy, can halve or double a heavy mass.", "Values are capped at 50 mₑ. A heavier mass is only rough, and the interpolation's noise can make it far too light.", "These masses can depend strongly on the U, and with the same U two codes differed by a quarter in one of our tests. Real carriers in such a crystal may hop as small polarons, which are left out.", "Coordinates of k are in the reciprocal axes of the conventional cell.", "The remaining notes are on the crystal's structure and ground state.", "In our tests on five chlorides and bromides, the gap in r²SCAN with a U was up to 1.5 eV too narrow.", "r²SCAN+U+rVV10 can choose the wrong magnetic order, or give one to a crystal that really has none."], "caution": "Some of these results are doubtful; see the notes after them.", "values": {"electron_mass_mₑ": 5.4, "electron_masses_by_direction_mₑ": {"at 8° from [10−1]": 3.5, "along b": 6.1, "at 21° from the normal to the bc plane": 9.9}, "electron_mass_within_layers_mₑ": 7.0, "electron_density_of_states_mass_mₑ": 9.4, "effective_density_of_conduction_states_at_300_K_per_cm3": 7.2e+20, "conduction_bottom_at": "near k = (0.21, 0.62, 0.34)", "distance_to_the_next_conduction_band_of_its_spin_eV": 0.0, "hole_mass_mₑ": 45, "hole_masses_by_direction_mₑ": {"along b": 18, "along a": "over 50", "normal to the ab plane": "over 50"}, "hole_mass_within_layers_mₑ": 31, "hole_density_of_states_mass_mₑ": 25, "effective_density_of_valence_states_at_300_K_per_cm3": 3.1e+21, "valence_top_at": "zone-boundary point k = (0.5, 0.5, 0)", "distance_to_the_next_valence_band_of_its_spin_eV": 0.47}, "structure": {"cell": {"a": 6.1, "b": 10.672, "c": 11.333, "beta": 90.06}, "sites": [["Fe", "4e", 0, 0.0032, 0.25], ["Pt", "4e", 0, 0.3337, 0.25], ["Cl", "8f", 0.1489, 0.177, 0.1317], ["Cl", "8f", 0.1637, 0.4867, 0.1313], ["Cl", "8f", 0.1889, 0.1621, 0.6302]], "relaxed_in": "r²SCAN+U+rVV10 (U = 2.5 eV on Fe)", "starting_structure": "a calculated one from the Open Quantum Materials Database"}, "ground_state": {"method": "r²SCAN+U+rVV10", "program": "dft", "energy_above_hull_meV_per_atom": 0, "magnetic_order": "antiferromagnetic"}, "notes_on_the_results": {"notes": ["The valence band comes within 0.02 eV of its top at a point near k = (0.21, 0.62, 0.34) too.", "Holes, whose edge lies at the zone-boundary point k = (0.5, 0.5, 0): 18.5 mₑ along b, 89 along a and 1100 normal to the ab plane, with a harmonic mean of 45.2. Within the layers the mass runs from 18.5 mₑ along b to 89 along a, with a harmonic mean of 30.6, or 27.0 with the heavier counted as 50. Their band comes within 0.02 eV of that edge at a point near k = (0.21, 0.62, 0.34), where the gap counts as direct. Their density-of-states mass, with all bands and valleys, is 24.9 mₑ. At the edge's own wavevector, the next band of its spin lies 0.58 eV lower. Among the states within 0.1 eV of the edge, that vertical distance falls to about 0.47 eV."], "on_the_method": {"known_error": "We have no test on magnets or on bands as narrow as its electrons' and holes', whose masses depend strongly on the functional and the U, and whose real carriers often hop as small polarons."}}, "run_times": {"this_property": ["r²SCAN+U+rVV10 single point with band energies, 6 runs (16 atoms, 96 k-points, spin-polarised): from 25 s (bands at 1 k-point) to 2.0 min (bands at 280 k-points) on 16 vCPUs, summing to 6.3 min.", "BoltzTraP2, band interpolation and Boltzmann transport (16 atoms, 10 bands, 483 irreducible k-points): 6 s on 4 vCPUs (AMD EPYC).", "Together these used 1.7 vCPU-hours."]}}